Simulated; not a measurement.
{"formula": "TaPd4In", "space_group": "C2/m", "property": "relaxed structure and formation energy", "method": {"name": "r²SCAN", "program": "dft", "known_error": "On alloys and other crystals with few anions or none in our tests, it missed measured formation enthalpies by 0.05 eV per atom and volumes by 1.5% on average. Its competing phases and elements may have used any of our builds. Put on one zero, their energies agreed within 0.13 meV per atom in nine of ten, but about one magnetic run in fifty ended in another state."}, "notes": ["DFT took every step of the relaxation. No distortion of lower symmetry was looked for, except any that an order of spins or orbitals brings, so the crystal may be unstable against one.", "The values with spin–orbit coupling rest on a further run, with no atom moved. All the others leave it out.", "The hull is built from a list of measured and predicted phases of these elements, in the same method. Most of those were relaxed by a learned potential and then loosely by DFT, which in a few left the potential's cell as it was.", "In our tests the cohesive energies of 22 transition metals missed by 0.4 eV per atom on average, and a compound carries its elements' errors in proportion.", "The states at the Fermi level are averaged over about 0.1 eV.", "A label such as Pd1 counts that element's sites, in the structure's order.", "The formation energy is relative to bcc Ta, fcc Pd (ferromagnetic in r²SCAN, unlike the real metal; the moments lower that metal by about 10 meV per Pd atom) and tetragonal In.", "Our list of phases has no other structure of this formula, so none was compared."], "caution": "Some of these results are doubtful; see the notes after them.", "structure": {"cell": {"a": 9.372, "b": 3.007, "c": 7.445, "beta": 113.37}, "sites": [["Ta", "2a", 0, 0, 0], ["Pd", "4i", 0.3341, 0, 0.1603], ["Pd", "4i", 0.3386, 0, 0.6766], ["In", "2c", 0, 0, 0.5]], "relaxed_in": "r²SCAN", "before_relaxation": {"source": "a calculated one from the Alexandria database", "space_group": "C2/m", "cell": {"a": 9.462, "b": 2.999, "c": 7.597, "beta": 113.65}, "sites": [["Ta", "2a", 0, 0, 0], ["Pd", "4i", 0.3335, 0, 0.1607], ["Pd", "4i", 0.3386, 0, 0.6757], ["In", "2c", 0, 0, 0.5]]}}, "values": {"formation_energy_eV_per_atom": -0.455, "energy_above_hull_meV_per_atom": 67, "cohesive_energy_eV_per_atom": 4.91, "band_gap_eV": 0.0, "states_at_fermi_level_per_eV_per_atom": 0.54, "unenhanced_sommerfeld_coefficient_mJ_per_K2_per_mol_of_atoms": 1.28, "density_g_per_cm3": 12.44, "volume_Å3_per_atom": 16.05, "magnetic_order": "none", "formation_energy_with_spin_orbit_eV_per_atom": -0.454, "band_gap_with_spin_orbit_eV": 0.0, "states_at_fermi_level_with_spin_orbit_per_eV_per_atom": 0.54, "dimensions_of_bonding": 3, "is_polar": false, "nearest_neighbours_Å": {"Pd–Pd": 2.73, "Ta–Pd": 2.73, "Pd–In": 2.8}, "neighbours": {"Ta": "10 Pd (4 at 2.73, 4 at 2.75 and 2 at 2.87 Å) and 2 Ta at 3.01 Å [cuboctahedron]", "Pd1": "7 Pd at 2.73 to 3.01 Å, 3 Ta (2 at 2.75 and 1 at 2.87 Å) and 2 In at 2.82 Å [cuboctahedron]", "Pd2": "2 Ta at 2.73 Å, 3 In (2 at 2.80 and 1 at 2.91 Å) and 7 Pd at 2.81 to 3.01 Å [cuboctahedron]", "In": "10 Pd (4 at 2.80, 4 at 2.82 and 2 at 2.91 Å) and 2 In at 3.01 Å [cuboctahedron]"}, "shortest_distances_of_other_pairs_Å": {"Ta–In": 3.72}, "lowest_mixture_of_other_formulas": [{"formula": "TaPd2", "space_group": "Immm", "share_of_atoms": 0.391, "formation_energy_eV_per_atom": -0.456, "structure_is_from": "the Materials Project"}, {"formula": "Pd13In9", "space_group": "P-3m1", "share_of_atoms": 0.319, "formation_energy_eV_per_atom": -0.588, "structure_is_by_analogy": true}, {"formula": "TaPd6In", "space_group": "P4/mmm", "share_of_atoms": 0.29, "formation_energy_eV_per_atom": -0.538, "structure_is_from": "Alexandria"}], "energy_above_that_mixture_meV_per_atom": 67}, "notes_on_the_results": {"notes": ["Started from a learned potential's guess instead, DFT relaxes the crystal into another form, which isn't clearly lower.", "No lower state came from starting with parallel or opposed spins."]}, "run_times": {"relaxation_and_ground_state": ["The learned potential PET-MAD, first guess at the structure, which DFT may not use (6 atoms): 13 s on 4 vCPUs (AMD EPYC).", "r²SCAN single point, 16 runs (6 atoms): from 9 s (108 k-points, spin-polarised) to 24 s (972 k-points) on 4 vCPUs (AMD EPYC), summing to 3.8 min.", "r²SCAN single point, 8 runs (12 atoms, spin-polarised, light settings): from 10 s to 16 s (both of those: 200 k-points) on 16 vCPUs (AMD EPYC), summing to 1.8 min.", "r²SCAN relaxation, 3 runs (6 atoms): from 11 s (450 k-points, 7 steps) to 24 s (972 k-points, 9 steps) on 16 vCPUs (AMD EPYC), summing to 46 s.", "r²SCAN relaxation (6 atoms, 144 k-points, 4 steps): 12 s on 4 vCPUs (AMD EPYC).", "r²SCAN single point with band energies (6 atoms, 540 k-points, bands at 571 k-points): 10 s on 16 vCPUs (AMD EPYC).", "r²SCAN single point with density of states (6 atoms, 225 k-points, 1,800-point k-mesh for the density of states): 11 s on 16 vCPUs (AMD EPYC).", "r²SCAN+SOC single point with density of states (6 atoms, 225 k-points, 1,800-point k-mesh for the density of states): 30 s on 16 vCPUs (AMD EPYC).", "Together these used 71 vCPU-minutes."]}}